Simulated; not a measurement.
{"material": "amorphous Nb₀.₉Hf₀.₁O₂.₁N₀.₂₃ on InAs", "family": "amorphous insulators on silicon, germanium and other cubic channels", "design": {"channel": "InAs", "host": "Nb", "guest": "Hf", "share": 0.1, "nitrogen": 0.1}, "what": "band alignment of amorphous Nb₀.₉Hf₀.₁O₂.₁N₀.₂₃ and InAs(001), as the mean of 10 stacks", "method": "A stack is periodic, with two abrupt interfaces on InAs(001), and has no native oxide, interlayer, hydrogen or fixed charge. Both of the channel's faces end in In. The insulator has just enough extra anions to take the electrons of the faces' cut bonds. The insulator was melted and quenched between the faces by the learned potential PET-MAD, with every mass set to 25 u, under restraints that keep the channel whole, its back bonds free of anions, the anions apart and the film unpolarised. Then r²SCAN relaxed it for up to about eight steps at one k-point, with the channel's inner planes held, and lined up the two sides by the potentials at their atoms. The insulator's edges are medians over 6 cells of the glass alone, which PET-MAD quenched and r²SCAN relaxed. They are from PBE0 with 1/ε∞ of exact exchange, in one snapshot of PET-MAD's zero-point and 300 K vibrations. The channel's edges are HSE06's at r²SCAN's lattice, with the valence edge raised as spin–orbit coupling raises r²SCAN's. The code is our DFT code, but for the channel's lattice and spin–orbit shift and the glass's ε∞, which are VASP's. The optical permittivity is from r²SCAN in VASP.", "check_against_measurements": {"summary": "This method failed its check, against internal photoemission from one group on 12 channels and photoemission from seven groups on silicon. Between channels, a change in the insulator's conduction edge over the channel's valence edge was 0.68 eV off (root mean square), where 0.5 was allowed and predicting no change gives 0.70. A change of insulator was 0.69 eV off for electrons, against 0.64, and 0.87 for holes, against 0.92. Without silica, both were about twice as far off as predicting no change. Against internal photoemission, the conduction edges of insulators other than silica lay 0.5 eV too low on silicon, on average, and 0.5 eV too high on germanium. Barriers for holes were 0.7 eV too high on average, and Al₂O₃'s and HfO₂'s on silicon 0.9 to 2.3 eV too high. Nine of the alloy channels weren't compared, SiGe among them. The channel's gap, which the barrier for electrons subtracts, is unchecked, as are the density, the permittivity and the bonds.", "properties": {}}, "caveats": ["The potential feels no long-range field, and it sets where the ions near the interface end up, and so the interface's dipole. Melting eight pairs again in r²SCAN moved their mean barriers by up to 0.7 eV, and the standard errors leave that out.", "A stack has a gap if r²SCAN gives it over 0.3 eV at its one k-point. The others are averaged in, and the mean is unsound if they are the majority.", "By our own rule, a cell is partly crystallised if its cations' strongest Bragg peak is over half a perfect crystal's. Glassy ones have 0.15 to 0.4 of it, and some lie between.", "The hybrid's gaps of these glasses can miss those of real films by about 2 eV either way. Silica's is 9.9 eV against a measured 8.9 (Afanas'ev and Stesmans, 2000)."], "percent_of_stacks_with_a_gap": 90.0, "channel_gap_ev": 0.236, "values": {"electron_barrier_ev": 1.987, "hole_barrier_ev": 2.255, "insulator_gap_ev": 4.478}, "standard_errors_of_sampling": {"electron_barrier_ev": 0.089, "hole_barrier_ev": 0.119, "insulator_gap_ev": 0.163}, "standard_deviation_between_stacks_ev": 0.19, "with_the_glass_edges_from": {"r2scan": {"electron_barrier_ev": 1.412, "hole_barrier_ev": 1.361}, "hse06": {"electron_barrier_ev": 1.723, "hole_barrier_ev": 1.95}, "dielectric_dependent_pbe0_at_rest": {"electron_barrier_ev": 2.073, "hole_barrier_ev": 2.326}}, "partly_crystallised_but_counted_with_the_rest": {"stacks": "0 of 10", "cells_of_the_glass": "0 of 6"}, "definitions": "The barrier for holes is the channel's valence edge less the insulator's, and that for electrons is the insulator's conduction edge less the channel's. By our own rule, the glass's valence edge passes over one filled level for every 20 anions, which in oxides usually puts it 0.2 to 0.7 eV under the highest, and with nitrogen can put it further. Its conduction edge passes over up to as many empty levels that are spread over fewer than ten atoms.", "run_times": ["r²SCAN and HSE06 on the channel's crystal in our DFT code (8 atoms): 52 s on 16 vCPUs (AMD EPYC).", "melt, quench and vibrations of the glass with PET-MAD, 6 runs (100 atoms): 1,738 to 2,160 s each on 4 vCPUs (AMD EPYC).", "r²SCAN relaxation of the glass in our DFT code, 6 runs (100 atoms): 207 to 495 s each on 16 vCPUs (AMD EPYC, Intel Xeon).", "levels of the glass in our DFT code, once with HSE06 and twice with dielectric-dependent PBE0, 6 runs (100 atoms): 319 to 639 s each on 16 vCPUs (AMD EPYC, Intel Xeon).", "melt and quench of the insulator on the channel with PET-MAD, 10 runs (256 atoms): 662 to 1,524 s each on 16 vCPUs (AMD EPYC, Intel Xeon).", "r²SCAN relaxation of the stack in our DFT code, 10 runs (256 atoms): 535 to 1,210 s each on 16 vCPUs (AMD EPYC, Intel Xeon)."]}